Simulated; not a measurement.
{"material": "amorphous SiO₂/largely crystalline HfO₂ with an oxide layer of 50% Al and 50% Dy", "family": "dipole layers between amorphous silica and largely crystalline hafnia", "design": {"dopant": "Al", "codopant": "Dy", "share": 50}, "added_cations_1e14_per_cm2": {"Al": 3.63, "Dy": 3.63}, "method": "Learned potentials made this structure. NEP89 quenched the two films, and PET-MAD relaxed them, and then, with every mass set to 25 u, melted the middle of the stack at 5000 K, held it at 3200 K for 4.5 ps, cooled it to 1400 K in 9 ps and then to 100 K, and relaxed it. r²SCAN in our DFT code at 500 eV (PAW, Γ point, dipole correction) then relaxed it for up to 12 steps, towards 0.12 eV/Å. Atoms tagged 0 stayed where the potentials put them, and those tagged 2 moved as one body. The undoped stacks' and crystalline oxides' values were calculated beforehand in our DFT code, with the same PAW files. A threshold shift is the vacuum step of a blank, which is the same stack with a layer of HfO₂, less this stack's. The learned potential is poor for open 4f shells, so it melted Y in place of Dy, and only the DFT relaxation tells the two apart. There Dy is trivalent, with its 4f electrons held in the core, so their levels are left out of the gap.", "check_against_measurements": "This method missed its check: for six elements, differences between mean shifts were 0.32 V off, where 0.25 was allowed and predicting no change gives 0.44. That supports a large change's direction, and not its size. The other quantities are unchecked. Measured with Al alone, in other stacks: +40 mV for each 10¹⁴/cm² (Suarez-Segovia et al., IEEE Electron Device Letters), and +0.12 V for 0.56 nm of its oxide (Zheng et al., IEEE Transactions on Electron Devices, 2022). Measured with Dy alone, in other stacks: about −0.25 V from a 1 nm cap, of which an unknown share reached the interface (Van Elshocht et al., Journal of Vacuum Science and Technology B 27, 209, 2009).", "limits": "There is no silicon channel, gate metal or fixed charge, and the layer was put at the interface by hand. The potentials have no explicit long-range electrostatics. PET-MAD's energies favour large dipoles more than r²SCAN's do, so it probably exaggerates differences between layers. The slab's free faces can set its gap. The melt's height is fixed by an assumed volume for each oxide, which the added thickness mostly repeats.", "note": "This is one small glass. Its step scatters from glass to glass by 0.6 to 1.2 V, depending on the layer, so only the mean of many is a prediction. A state's shares are as our DFT code divides it among the atoms, and another division would give other shares.", "caution": "Some of these results are doubtful; see the notes after them.", "zero_of_the_shifts": "The blank only adds HfO₂ to HfO₂, which should shift nothing, yet its vacuum step lies 0.26 ± 0.05 V from that of the stack with no layer, for an unknown cause. So the zero of these shifts is unsure by about that much, and those from the blank were mostly more negative than the measured ones. This layer's mean shift is negative from the blank and positive from the stack with no layer, so the calculation doesn't show which way it moves a threshold.", "threshold_shift_of_all_cells_V": {"mean": -0.203, "standard_error": 0.077, "cells": 127, "mean_from_the_stack_with_no_layer": 0.067}, "r2SCAN": {"vacuum_step_hafnia_less_silica_eV": -1.357, "slab_gap_eV": 4.066, "highest_filled_state_shares": {"O": 0.95, "Si": 0.01, "Hf": 0.0, "Dy": 0.02, "Al": 0.02}, "lowest_empty_state_shares": {"O": 0.39, "Si": 0.0, "Hf": 0.6, "Dy": 0.0, "Al": 0.0}, "threshold_shift_V": -0.071, "largest_force_left_eV_per_angstrom": 0.07, "dopants": {"Al": {"effective_coordination_number": 4.25, "oxygen_bond_angstrom": 1.812, "share_of_its_oxygens_on_Si": 0.67, "share_of_its_oxygens_on_Hf": 0.27}, "Dy": {"effective_coordination_number": 5.72, "oxygen_bond_angstrom": 2.317, "share_of_its_oxygens_on_Si": 0.24, "share_of_its_oxygens_on_Hf": 0.81}}, "Si_O_Si_bridges": 41, "oxygens_on_one_Si": 14, "O_O_bonds": 0}, "structure_from_the_learned_potentials": {"cell_angstrom": [10.5, 10.5, 29.0], "elements": "O Si Si Si O O O Si O O O Si Si O Si O Si Si Si O Si O O Si O O O Si Si O O O O O Si O O Si O O Si O O O O Si O O Si O O O O Si O Si O O O Si Si O O Si O O O O O O O O O O O O O O O Hf O O O Hf O O O Hf O O Hf O Hf O O O O Hf O O O Hf O O Hf O O Hf Hf Hf O O O Hf O Hf O O O O O Hf Hf Hf Hf O O O Hf Hf O O Hf O O O Hf Hf Hf O Hf O O O O O Dy Dy O O Dy O O Al O O O Al O O Al Al O Dy", "tags": "00111100000110111001000110100110001110100111110011010100111110001101111012212111111212121221211121122221122121122121221212122111122212221121222111111111111111111111", "positions_angstrom": [[3.377, 3.662, 6.006], [4.443, 4.417, 6.989], [7.259, 6.59, 9.215], [3.376, 9.03, 12.214], [7.648, 6.002, 15.018], [0.51, 6.902, 12.548], [4.053, 10.207, 8.454], [3.452, 9.07, 7.451], [10.32, 10.194, 5.819], [0.429, 7.787, 7.102], [9.6, 4.135, 7.317], [8.623, 4.677, 15.095], [4.246, 0.206, 9.946], [0.727, 4.237, 5.362], [5.155, 3.274, 12.49], [2.989, 1.068, 10.364], [0.508, 8.06, 11.463], [1.226, 7.245, 8.451], [0.24, 4.218, 8.436], [4.675, 2.538, 13.764], [5.361, 7.169, 6.934], [0.87, 9.965, 8.274], [9.397, 2.346, 5.328], [8.508, 9.352, 10.493], [0.454, 1.373, 10.224], [4.699, 8.564, 6.547], [7.519, 0.031, 11.122], [9.644, 3.925, 5.73], [10.428, 0.563, 8.949], [1.862, 8.974, 11.71], [9.1, 10.19, 9.257], [4.219, 6.012, 6.867], [7.773, 5.666, 7.961], [6.551, 6.678, 5.942], [1.788, 1.932, 10.988], [4.518, 3.298, 11.038], [9.923, 4.053, 9.804], [0.819, 9.331, 6.774], [7.744, 2.589, 9.845], [2.749, 7.837, 8.289], [1.814, 3.294, 6.208], [7.879, 7.932, 9.939], [1.736, 1.711, 12.567], [10.084, 1.298, 17.766], [5.23, 4.972, 12.952], [3.782, 5.905, 12.436], [6.019, 4.172, 6.597], [0.948, 5.666, 8.547], [6.894, 1.46, 10.63], [5.567, 1.112, 9.838], [9.992, 1.498, 7.696], [9.655, 8.987, 11.577], [1.41, 1.772, 5.798], [3.537, 4.138, 10.063], [2.364, 9.515, 6.323], [7.235, 5.285, 6.452], [4.038, 7.548, 12.698], [2.09, 3.462, 10.412], [0.605, 7.701, 9.88], [6.928, 0.233, 15.061], [8.473, 3.939, 10.51], [4.112, 3.984, 8.514], [5.928, 7.349, 8.462], [10.37, 1.303, 6.114], [7.524, 5.338, 10.344], [7.748, 1.019, 13.922], [1.483, 3.366, 7.806], [6.496, 2.349, 12.042], [4.393, 9.529, 11.06], [8.777, 3.511, 12.034], [3.635, 5.625, 10.813], [8.346, 4.826, 5.335], [4.291, 9.69, 19.312], [3.375, 5.34, 21.854], [10.374, 0.089, 21.851], [7.204, 6.743, 17.757], [6.873, 7.867, 21.664], [5.15, 6.948, 19.849], [3.944, 1.877, 17.596], [3.226, 8.053, 19.491], [1.474, 8.897, 18.752], [8.632, 1.269, 20.003], [7.437, 3.744, 14.384], [10.374, 3.866, 23.24], [3.954, 9.496, 16.573], [8.623, 2.572, 23.611], [6.683, 9.278, 18.064], [1.624, 1.203, 22.134], [1.695, 1.481, 20.026], [5.123, 7.825, 23.619], [3.375, 3.864, 23.237], [10.335, 6.23, 18.188], [5.126, 1.202, 22.134], [8.53, 6.588, 20.01], [1.608, 6.635, 20.029], [5.171, 4.101, 15.955], [3.373, 2.613, 21.65], [8.504, 5.233, 18.356], [6.312, 9.219, 14.737], [1.628, 5.012, 23.671], [3.374, 0.086, 21.848], [8.624, 6.458, 22.151], [1.623, 2.572, 23.605], [6.897, 1.328, 18.084], [1.757, 5.428, 18.114], [8.624, 10.269, 23.668], [10.375, 5.342, 21.858], [6.967, 7.917, 19.521], [10.373, 9.122, 23.246], [8.505, 10.492, 18.182], [10.084, 4.594, 14.437], [5.124, 2.571, 23.606], [10.367, 2.617, 21.653], [4.277, 8.387, 15.03], [5.125, 5.011, 23.669], [10.324, 7.922, 19.411], [10.365, 7.869, 21.665], [8.621, 7.826, 23.626], [0.992, 0.386, 15.167], [6.873, 2.615, 21.651], [6.594, 4.339, 18.689], [8.624, 1.205, 22.136], [7.007, 2.625, 19.558], [5.126, 6.454, 22.148], [6.876, 3.864, 23.239], [8.652, 9.146, 19.797], [5.129, 1.792, 20.0], [1.151, 3.432, 18.313], [5.091, 0.174, 17.794], [3.374, 9.12, 23.243], [6.876, 5.34, 21.856], [1.625, 10.267, 23.665], [10.407, 2.301, 19.471], [5.123, 10.267, 23.666], [1.621, 7.826, 23.618], [8.626, 5.013, 23.672], [1.003, 6.23, 14.422], [3.336, 2.549, 19.381], [6.874, 9.12, 23.246], [3.491, 4.438, 18.858], [1.624, 6.455, 22.148], [6.875, 0.087, 21.851], [3.372, 7.865, 21.663], [8.93, 3.72, 19.554], [1.567, 5.016, 16.182], [2.643, 5.396, 13.387], [8.114, 8.033, 15.977], [1.038, 9.074, 16.334], [2.73, 2.203, 15.261], [8.883, 4.208, 16.636], [5.068, 5.607, 17.679], [3.214, 6.862, 17.849], [5.165, 6.655, 15.458], [7.901, 2.554, 13.189], [5.67, 1.055, 15.746], [9.621, 8.808, 17.567], [2.341, 7.74, 15.061], [5.971, 5.182, 14.767], [3.422, 9.954, 13.583], [10.178, 7.542, 15.292], [4.483, 2.475, 15.592], [2.262, 0.928, 14.065], [8.112, 10.321, 16.119], [0.8, 2.776, 16.137]]}, "structure_after_r2SCAN": {"cell_angstrom": [10.5, 10.5, 29.0], "elements": "O Si Si Si O O O Si O O O Si Si O Si O Si Si Si O Si O O Si O O O Si Si O O O O O Si O O Si O O Si O O O O Si O O Si O O O O Si O Si O O O Si Si O O Si O O O O O O O O O O O O O O O Hf O O O Hf O O O Hf O O Hf O Hf O O O O Hf O O O Hf O O Hf O O Hf Hf Hf O O O Hf O Hf O O O O O Hf Hf Hf Hf O O O Hf Hf O O Hf O O O Hf Hf Hf O Hf O O O O O Dy Dy O O Dy O O Al O O O Al O O Al Al O Dy", "tags": "00111100000110111001000110100110001110100111110011010100111110001101111012212111111212121221211121122221122121122121221212122111122212221121222111111111111111111111", "positions_angstrom": [[3.377, 3.662, 6.006], [4.443, 4.417, 6.989], [7.253, 6.593, 9.21], [3.368, 9.064, 12.171], [7.702, 6.005, 14.863], [0.49, 6.887, 12.453], [4.053, 10.207, 8.454], [3.452, 9.07, 7.451], [10.32, 10.194, 5.819], [0.429, 7.787, 7.102], [9.6, 4.135, 7.317], [8.667, 4.678, 14.955], [4.22, 0.277, 9.913], [0.727, 4.237, 5.362], [5.138, 3.305, 12.437], [2.945, 1.145, 10.239], [0.489, 8.088, 11.424], [1.226, 7.245, 8.451], [0.24, 4.218, 8.436], [4.697, 2.568, 13.716], [5.361, 7.169, 6.934], [0.87, 9.965, 8.274], [9.397, 2.346, 5.328], [8.489, 9.365, 10.471], [0.422, 1.397, 10.221], [4.699, 8.564, 6.547], [7.479, 0.052, 11.048], [9.644, 3.925, 5.73], [10.428, 0.563, 8.949], [1.848, 8.989, 11.688], [9.105, 10.182, 9.238], [4.219, 6.012, 6.867], [7.773, 5.666, 7.961], [6.551, 6.678, 5.942], [1.771, 1.991, 10.932], [4.436, 3.304, 11.025], [9.91, 4.073, 9.791], [0.819, 9.331, 6.774], [7.738, 2.608, 9.777], [2.749, 7.837, 8.289], [1.814, 3.294, 6.208], [7.873, 7.934, 9.935], [1.789, 1.76, 12.504], [10.145, 1.364, 17.559], [5.261, 5.004, 12.861], [3.822, 5.947, 12.351], [6.019, 4.172, 6.597], [0.948, 5.666, 8.547], [6.876, 1.49, 10.561], [5.536, 1.181, 9.782], [9.992, 1.498, 7.696], [9.635, 9.017, 11.567], [1.41, 1.772, 5.798], [3.504, 4.171, 10.033], [2.364, 9.515, 6.323], [7.235, 5.285, 6.452], [4.069, 7.586, 12.605], [2.038, 3.533, 10.374], [0.572, 7.738, 9.846], [6.941, 0.227, 14.903], [8.455, 3.951, 10.467], [4.112, 3.984, 8.514], [5.928, 7.349, 8.462], [10.37, 1.303, 6.114], [7.5, 5.344, 10.335], [7.747, 0.99, 13.742], [1.483, 3.366, 7.806], [6.473, 2.397, 11.954], [4.369, 9.623, 11.038], [8.774, 3.499, 11.976], [3.661, 5.669, 10.733], [8.346, 4.826, 5.335], [4.382, 9.729, 19.18], [3.441, 5.401, 21.647], [10.44, 0.15, 21.644], [7.275, 6.807, 17.579], [6.94, 7.928, 21.457], [5.212, 6.995, 19.643], [4.031, 1.947, 17.413], [3.289, 8.105, 19.295], [1.533, 8.957, 18.57], [8.701, 1.317, 19.798], [7.457, 3.73, 14.316], [10.441, 3.927, 23.033], [3.998, 9.527, 16.477], [8.689, 2.633, 23.404], [6.745, 9.343, 17.88], [1.69, 1.264, 21.927], [1.758, 1.526, 19.824], [5.19, 7.886, 23.412], [3.441, 3.926, 23.03], [10.4, 6.282, 18.007], [5.192, 1.263, 21.927], [8.595, 6.652, 19.82], [1.674, 6.694, 19.829], [5.216, 4.128, 15.857], [3.439, 2.674, 21.444], [8.57, 5.291, 18.189], [6.332, 9.214, 14.59], [1.694, 5.073, 23.464], [3.44, 0.148, 21.641], [8.691, 6.519, 21.944], [1.69, 2.633, 23.398], [6.976, 1.4, 17.88], [1.822, 5.479, 17.942], [8.691, 10.33, 23.461], [10.441, 5.403, 21.651], [7.026, 7.981, 19.327], [10.44, 9.183, 23.04], [8.571, 10.552, 17.981], [10.132, 4.559, 14.302], [5.191, 2.632, 23.399], [10.433, 2.678, 21.446], [4.314, 8.407, 14.948], [5.191, 5.072, 23.462], [10.381, 7.978, 19.218], [10.432, 7.93, 21.458], [8.688, 7.887, 23.419], [1.0, 0.422, 15.028], [6.939, 2.676, 21.444], [6.668, 4.411, 18.54], [8.69, 1.266, 21.93], [7.081, 2.681, 19.359], [5.193, 6.515, 21.94], [6.942, 3.925, 23.032], [8.713, 9.209, 19.606], [5.196, 1.82, 19.778], [1.226, 3.487, 18.145], [5.166, 0.232, 17.672], [3.441, 9.181, 23.036], [6.943, 5.401, 21.649], [1.692, 10.328, 23.458], [10.474, 2.349, 19.274], [5.19, 10.328, 23.459], [1.688, 7.887, 23.411], [8.692, 5.074, 23.465], [1.043, 6.246, 14.317], [3.389, 2.608, 19.194], [6.941, 9.181, 23.038], [3.553, 4.495, 18.699], [1.691, 6.516, 21.941], [6.942, 0.148, 21.644], [3.438, 7.926, 21.456], [9.005, 3.77, 19.361], [1.606, 5.052, 16.025], [2.684, 5.416, 13.283], [8.163, 8.057, 15.808], [1.079, 9.117, 16.177], [2.749, 2.238, 15.179], [8.949, 4.232, 16.496], [5.135, 5.665, 17.541], [3.268, 6.912, 17.654], [5.22, 6.676, 15.341], [7.874, 2.555, 13.103], [5.704, 1.053, 15.608], [9.672, 8.85, 17.384], [2.373, 7.764, 14.921], [6.015, 5.195, 14.666], [3.437, 9.986, 13.532], [10.222, 7.544, 15.163], [4.504, 2.496, 15.54], [2.301, 0.967, 13.989], [8.153, 10.34, 15.936], [0.8, 2.839, 15.971]]}, "notes_on_the_results": {"known_limit": "Where our DFT code holds a lanthanide's 4f shell in the core, it uses pslibrary's PAW files with an added f projector. That projector was set by agreement with VASP, so a repeat in VASP isn't wholly independent. "}, "run_times": ["melt and quench of 2 cells with the learned potential PET-MAD, 64 runs (164 atoms): 2,225 to 6,183 s each on 4 vCPUs (AMD EPYC, Intel Xeon).", "r²SCAN relaxation in our DFT code, 128 runs (164 atoms): 113 to 864 s each on 16 vCPUs (AMD EPYC, Intel Xeon).", "HSE06 single point in our DFT code, 4 runs (164 atoms): 510 to 821 s each on 16 vCPUs (AMD EPYC, Intel Xeon)."]}